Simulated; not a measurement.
{"formula": "Na2Pb3ThS6", "space_group": "C2/m", "property": "orbital make-up of the electronic states", "method": {"name": "r²SCAN+rVV10, with Löwdin's projections of the states", "program": "our DFT code", "known_error": "In our tests on 61 crystals, our DFT code and VASP agreed within 0.05 eV on a centre and 1 point on a share nine times in ten, but another choice of orbitals often changes a share by 10 to 60% of itself, and typically moves a centre by 0.1 eV, or by 0.3 for an early metal's d and 0.7 for a metal's p."}, "notes": ["Our DFT code projects the states on free atoms' orbitals, made orthogonal by Löwdin's method, and our own script averages over energy, so counts and shares are approximate.", "A shell's centre is the mean energy of the middle 80% of its filled states, over all its element's atoms, and its marks are the means around their 10% and 90% points. Its count includes its share of the bonds, so a formally empty shell has one too.", "Energies are from the valence-band top, and states are counted down to −12 eV, or −17 for Pb 6s, Pb 6p, Th 6d and S 3p. A shell may have gaps between its marks, so its centre is a mean and needn't be a level. Weight in a distant band can pull a mark far out, and the centre too.", "The shares of the highest filled and the lowest empty state are means over any states that are degenerate with them. Those within 0.3 eV can differ, since a flatter band nearby can outweigh that state.", "In reality the 5f states of Th are much changed by spin–orbit coupling and by correlation, which are left out, so their figures are only a rough guide.", "The rest of the states lies in shells that aren't named, such as most elements' outer s, or in no orbital, as between the atoms. Most metals' empty p shells aren't projected on, so their neighbours' counts and shares take in part of that weight.", "The d shell of Th is wide enough to take in part of the neighbours' states, so its weight in the filled states can be too high.", "The f shell of Th is empty in the free atom, so its count is mixed in from other states, and its weight in the filled states depends much on the projection.", "r²SCAN puts the empty f levels of Th too low, so their share of the lowest empty states can be too high.", "These states are calculated without spin–orbit coupling, which would split Pb 6p, Th 5f and Th 6d.", "The remaining notes are on the crystal's structure and ground state.", "The gap in r²SCAN+rVV10 is typically 20 to 30% too narrow, by our tests.", "With spin–orbit coupling a gap in r²SCAN+rVV10 is usually too narrow, so it needn't be nearer the real one than the gap without."], "structure": {"cell": {"a": 7.135, "b": 12.322, "c": 7.242, "beta": 108.69}, "sites": [["Na", "4g", 0, 0.167, 0], ["Pb", "2c", 0, 0, 0.5], ["Pb", "4h", 0, 0.3323, 0.5], ["Th", "2b", 0, 0.5, 0], ["S", "4i", 0.2652, 0, 0.2466], ["S", "8j", 0.238, 0.3416, 0.234]], "relaxed_in": "r²SCAN+rVV10", "starting_structure": "a calculated one from the Alexandria database"}, "values": {"filled_shells": {"Pb 6s": {"electrons_per_atom": 2.0, "centre_eV": -6.72, "lower_mark_eV": -9.1, "upper_mark_eV": -0.8}, "Pb 6p": {"electrons_per_atom": 1.5, "centre_eV": null, "lower_mark_eV": null, "upper_mark_eV": -1.8}, "Th 6d": {"electrons_per_atom": 2.3, "centre_eV": null, "lower_mark_eV": null, "upper_mark_eV": -1.0}, "Th 5f": {"electrons_per_atom": 0.7, "centre_eV": -1.53, "lower_mark_eV": -4.9, "upper_mark_eV": -0.5}, "S 3p": {"electrons_per_atom": 4.8, "centre_eV": -2.08, "lower_mark_eV": -4.0, "upper_mark_eV": -0.8}}, "shares_within_0.3_eV_of_the_valence_band_top_percent": {"S 3p": 71, "Pb 6s": 18, "Th 5f": 7, "Th 6d": 2, "Pb 6p": 1, "the rest": 2}, "shares_within_0.3_eV_of_the_conduction_band_bottom_percent": {"Pb 6p": 49, "S 3p": 11, "Th 5f": 11, "Th 6d": 7, "the rest": 22}, "shares_of_the_highest_filled_state_percent": {"S 3p": 70, "Pb 6s": 18, "Th 5f": 9, "the rest": 2}, "shares_of_the_lowest_empty_state_percent": {"Pb 6p": 54, "Th 6d": 6, "S 3p": 1, "the rest": 38}}, "ground_state": {"method": "r²SCAN+rVV10", "program": "our DFT code", "energy_above_hull_meV_per_atom": 8, "magnetic_order": "none"}, "notes_on_the_results": {"notes": ["Part of Pb 6p lies far down, among the s bands, which pull its lower mark down to −12.0 eV, and can pull its centre too, which comes out at −4.03 eV, so neither is given as a value.", "Part of Th 6d lies far down, among the s bands, which pull its lower mark down to −12.1 eV, and can pull its centre too, which comes out at −3.99 eV, so neither is given as a value."]}, "run_times": {"this_property": ["Our DFT code, r²SCAN+rVV10 single point with density of states (12 atoms, 100 k-points, 800-point k-mesh for the density of states): 36 s on 16 vCPUs (Intel Xeon)."]}}